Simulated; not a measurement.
{"formula": "Ni(O2)F", "space_group": "C222_1", "property": "Bader charges", "method": {"name": "r²SCAN+U (U = 2.4 eV on Ni), with Bader's analysis of the density", "program": "our DFT code", "known_error": "In our tests on over 100 crystals, our DFT code's and VASP's mean charges of an element differed by 0.01 e in the median, and by about 0.3 e at most, in perchlorates, where our DFT code's match a calculation with all the electrons."}, "notes": ["A Bader charge is not an oxidation state: in a salt it's usually smaller, and in an alloy it also counts how the atoms share the space.", "Our own script averages the atoms' charges, and gives any maximum of the density on a bond between two like atoms of a non-metal or metalloid to those atoms.", "Electrons between the atoms, as in an electride, count as an atom's unless the density has a maximum there.", "The remaining notes are on the crystal's structure and ground state.", "The crystal's O₂ or O₃ groups have unpaired electrons, which r²SCAN+U spreads into a band. The superoxides of K, Rb and Cs are really insulators (Kováčik et al., 2012, arXiv:1206.1423), and this crystal may well be one too.", "r²SCAN+U can choose the wrong magnetic order, or give one to a crystal that really has none."], "caution": "The crystal's structure or ground state is in some doubt; see the notes after the results.", "values": {"mean_charges_e": {"Ni": 1.47, "O": -0.37, "F": -0.72}, "mean_basin_volumes_Å3": {"Ni": 8.7, "O": 10.1, "F": 10.9}}, "structure": {"cell": {"a": 5.266, "b": 6.251, "c": 4.828}, "sites": [["Ni", "4b", 0, 0.1991, 0.25], ["O", "8c", 0.158, 0.3954, 0.9788], ["F", "4a", 0.1514, 0, 0]], "relaxed_in": "r²SCAN+U (U = 2.4 eV on Ni)", "starting_structure": "a calculated one from the Alexandria database"}, "ground_state": {"method": "r²SCAN+U", "program": "our DFT code", "energy_above_hull_meV_per_atom": 190, "magnetic_order": "ferromagnetic"}, "notes_on_the_results": {"notes": ["The remaining notes are on the crystal's structure and ground state.", "Another structure of this formula, one from Alexandria in space group Pmn2_1, lies 82 meV per atom below the crystal."]}, "run_times": {"this_property": ["Our DFT code, r²SCAN+U single point with Bader charges (8 atoms, 1,152 k-points, spin-polarised): 35 s on 16 vCPUs (AMD EPYC)."]}}